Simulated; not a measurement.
{"formula": "Ti9Cr4Ni", "space_group": "P6_3/mmc", "property": "Bader charges", "method": {"name": "r²SCAN, with Bader's analysis of the density", "program": "our DFT code", "known_error": "In our tests on over 100 crystals, our DFT code's and VASP's mean charges of an element differed by 0.01 e in the median, and by about 0.3 e at most, in perchlorates, where our DFT code's match a calculation with all the electrons."}, "notes": ["Sites are numbered by element in the order of the structure's list, and are given only where an element's atoms differ by 0.05 e or more.", "A Bader charge is not an oxidation state: in a salt it's usually smaller, and in an alloy it also counts how the atoms share the space.", "Our own script averages the atoms' charges, and gives any maximum of the density on a bond between two like atoms of a non-metal or metalloid to those atoms.", "Electrons between the atoms, as in an electride, count as an atom's unless the density has a maximum there.", "The remaining notes are on the crystal's structure and ground state.", "r²SCAN puts the magnetic metals Cr, Fe and Co too low in energy beside many of their compounds, so one that has been made can seem unstable, most of all where that element is among its competing phases.", "r²SCAN can give a metal moments that are too large, or that the real one lacks, and can choose the wrong order."], "values": {"mean_charges_e": {"Ti": 0.81, "Cr": -1.22, "Ni": -2.4}, "charges_of_unlike_sites_e": {"Ti1": 0.66, "Ti2": 0.89, "Cr1": -0.66, "Cr2": -1.41}, "mean_basin_volumes_Å3": {"Ti": 13.6, "Cr": 18.6, "Ni": 21.8}}, "structure": {"cell": {"a": 8.097, "c": 7.702}, "sites": [["Ti", "6h", 0.5409, 0.0818, 0.25], ["Ti", "12k", 0.1995, 0.399, 0.0549], ["Cr", "2a", 0, 0, 0], ["Cr", "6h", 0.8869, 0.7738, 0.25], ["Ni", "2c", "1/3", "2/3", 0.25]], "relaxed_in": "r²SCAN", "starting_structure": "a guess, made by putting other elements into a known structure and scaling its cell"}, "ground_state": {"method": "r²SCAN", "program": "our DFT code", "energy_above_hull_meV_per_atom": 57, "magnetic_order": "ferrimagnetic"}, "run_times": {"this_property": ["Our DFT code, r²SCAN single point with Bader charges (28 atoms, 252 k-points, spin-polarised): 1.9 min on 16 vCPUs (Intel Xeon)."]}}